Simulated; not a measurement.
{"formula": "YMg4Au2", "space_group": "P4_2/mnm", "property": "Bader charges", "method": {"name": "r²SCAN, with Bader's analysis of the density", "program": "our DFT code", "known_error": "In our tests on over 100 crystals, our DFT code's and VASP's mean charges of an element differed by 0.01 e in the median, and by about 0.3 e at most, in perchlorates, where our DFT code's match a calculation with all the electrons."}, "notes": ["A Bader charge is not an oxidation state: in a salt it's usually smaller, and in an alloy it also counts how the atoms share the space.", "Our own script averages the atoms' charges, and gives any maximum of the density on a bond between two like atoms of a non-metal or metalloid to those atoms.", "Electrons between the atoms, as in an electride, count as an atom's unless the density has a maximum there.", "The values leave out spin–orbit coupling."], "structure": {"cell": {"a": 8.566, "c": 4.098}, "sites": [["Y", "2a", 0, 0, 0], ["Mg", "8i", 0.1665, 0.592, 0], ["Au", "4f", 0.3052, 0.3052, 0]], "relaxed_in": "r²SCAN", "starting_structure": "a calculated one from the Alexandria database"}, "values": {"mean_charges_e": {"Y": 1.74, "Mg": 1.3, "Au": -3.47}, "mean_basin_volumes_Å3": {"Y": 18.0, "Mg": 9.0, "Au": 48.2}}, "ground_state": {"method": "r²SCAN", "program": "our DFT code", "energy_above_hull_meV_per_atom": 44, "magnetic_order": "none"}, "run_times": {"this_property": ["Our DFT code, r²SCAN single point with Bader charges (14 atoms, 300 k-points): 45 s on 4 vCPUs (AMD EPYC)."]}}